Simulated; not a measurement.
{"formula": "CsTl2VBr8", "space_group": "P2/m", "property": "magnetic ground state among collinear orders", "method": {"name": "r²SCAN+rVV10", "program": "dft", "known_error": "On insulators without a U in our tests, it told rightly whether a magnet has a net moment or is an antiferromagnet in 124 of 135, missed measured ordered moments by 0.4 μB on average, and gave an order to 9 of 22 that really have none. Its competing phases and elements may have used any of our builds. Put on one zero, their energies agreed within 0.13 meV per atom in nine of ten, but about one magnetic run in fifty ended in another state."}, "notes": ["The moments are spins alone, and a site's is that within a sphere whose radius is about 0.4 of its atom's shortest bond.", "A label such as Br2 counts that element's sites, in the structure's order.", "The values with spin–orbit coupling rest on a further run, with no atom moved and the spins started along c. All the others leave it out.", "Without a U, the gap in r²SCAN+rVV10 of a compound with moments on an open d shell can be several times too narrow."], "caution": "Some of these results are doubtful; see the notes after them.", "values": {"magnetic_order": "antiferromagnetic", "kind_of_order_is_decided_in_this_method": false, "net_moment_μB_per_formula_unit": 0.0, "site_moments_μB": {"Tl": [0.14, -0.14], "V": [1.44, -1.44], "Br2": [0.09, -0.09], "Br3": [0.08, -0.08]}, "with_spin_orbit": {"sizes_of_spin_moments_μB": {"V": 1.45}}, "without_it_on_the_same_k_points": {"sizes_of_spin_moments_μB": {"V": 1.44}}, "list_of_orders": [{"order": "the ground state's order (spins opposed in none of the V–V pairs at 6.33 Å, none at 7.07 Å and all at 9.53 Å)", "energy_meV_per_magnetic_atom": -23}, {"order": "spins opposed in all of the V–V pairs at 6.33 Å, none at 7.07 Å and all at 9.53 Å", "energy_meV_per_magnetic_atom": -19.9}, {"order": "parallel spins on V", "energy_meV_per_magnetic_atom": 0}, {"order": "spins opposed in all of the V–V pairs at 6.33 Å, none at 7.07 Å and none at 9.53 Å", "energy_meV_per_magnetic_atom": 0.8}]}, "structure": {"cell": {"a": 6.328, "b": 9.536, "c": 7.103, "beta": 113.93}, "sites": [["Cs", "1a", 0, 0, 0], ["Tl", "2k", 0, 0.25, 0.5], ["V", "1b", 0, 0.5, 0], ["Br", "2m", 0.3106, 0, 0.6729], ["Br", "2n", 0.2341, 0.5, 0.7872], ["Br", "4o", 0.2595, 0.3173, 0.229]], "relaxed_in": "r²SCAN+rVV10", "starting_structure": "a calculated one from the Alexandria database"}, "ground_state": {"method": "r²SCAN+rVV10", "program": "dft", "energy_above_hull_meV_per_atom": 91}, "notes_on_the_results": {"notes": ["Its opposed spins lie so far apart that its lead over parallel ones probably comes from another filling of the orbitals, and not from their coupling, so the kind of order isn't decided.", "By their coarse meshes of k-points, the list's energies can be several meV off.", "Spins are parallel out to 7.35 Å, and opposed in all of the V–V pairs at 9.54 Å and in none at 11.27 Å. The spins form alternating (010) layers, 9.5 Å apart.", "This is the lowest state found from nine collinear starts. The list's distances and energies, per V, are from rougher runs with fewer k-points, on the structure relaxed from parallel spins. With the two compared states relaxed and with the full k-points, this state lies 30 meV per V below the state whose large V spins are parallel. The list leaves out further states, from +49 up."]}}